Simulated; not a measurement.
{"formula": "C10H15NO2", "space_group": "P-1", "property": "effective masses", "method": {"name": "r²SCAN+rVV10 without spin–orbit coupling or phonons, as the bare bands' conductivity masses, averaged over each edge's carriers at 300 K", "program": "The DFT code and BoltzTraP2 26.3.1"}, "notes": ["A carrier's mass is the harmonic mean over directions.", "The distance to the next band is the least at one k-point, among the states within 0.1 eV of the edge.", "A density-of-states mass gives the effective density of states at 300 K, and can lie under the conductivity mass where a band isn't parabolic.", "Values are capped at 50 mₑ. A heavier mass is only rough, and the interpolation's noise can make it far too light.", "Coordinates of k are in the reciprocal axes of the conventional cell.", "The remaining notes are on the crystal's structure and ground state.", "In a crystal of molecules, the gap in r²SCAN+rVV10 was typically 35 to 45% narrower than by G₀W₀ in our tests."], "structure": {"cell": {"a": 6.839, "b": 8.54, "c": 8.847, "alpha": 70.29, "beta": 72.46, "gamma": 80.49}, "sites": [["C", "2i", 0.0197, 0.2424, 0.1299], ["C", "2i", 0.0437, 0.9066, 0.7161], ["C", "2i", 0.072, 0.7535, 0.0048], ["C", "2i", 0.2628, 0.8265, 0.973], ["C", "2i", 0.2767, 0.6496, 0.2543], ["C", "2i", 0.2745, 0.9229, 0.6667], ["C", "2i", 0.3186, 0.6796, 0.4007], ["C", "2i", 0.3387, 0.9528, 0.8053], ["C", "2i", 0.3495, 0.4733, 0.2466], ["C", "2i", 0.3627, 0.7781, 0.0924], ["H", "2i", -0.0045, 0.8915, 0.615], ["H", "2i", 0.0331, 0.6419, 0.8369], ["H", "2i", 0.0363, 0.9788, 0.2596], ["H", "2i", 0.1865, 0.2427, 0.0816], ["H", "2i", 0.2433, 0.5903, 0.5174], ["H", "2i", 0.2631, 0.806, 0.404], ["H", "2i", 0.2772, 0.3826, 0.364], ["H", "2i", 0.2756, 0.0775, 0.8127], ["H", "2i", 0.3134, 0.4517, 0.1435], ["H", "2i", 0.3181, 0.0265, 0.5524], ["H", "2i", 0.3568, 0.8095, 0.6408], ["H", "2i", 0.4842, 0.6648, 0.3862], ["H", "2i", 0.5058, 0.9536, 0.7761], ["H", "2i", 0.5081, 0.8257, 0.0744], ["H", "2i", 0.5161, 0.4575, 0.2263], ["O", "2i", 0.0512, 0.6708, 0.2912], ["O", "2i", 0.1925, 0.3913, 0.7944], ["N", "2i", 0.0253, 0.326, 0.8419]], "relaxed_in": "r²SCAN+rVV10", "starting_structure": "a measured one from the Crystallography Open Database"}, "values": {"electron_mass_mₑ": 22, "electron_masses_by_direction_mₑ": {"at 8° from the normal to the ac plane": 11, "at 9° from [101]": 44, "at 25° from the normal to the bc plane": "over 50"}, "electron_density_of_states_mass_mₑ": 13, "effective_density_of_conduction_states_at_300_K_per_cm3": 1.2e+21, "conduction_bottom_at": "zone-boundary point k = (0.5, 0.5, 0.5)", "distance_to_the_next_conduction_band_eV": 0.0, "hole_mass_mₑ": 6.8, "hole_masses_by_direction_mₑ": {"at 25° from [1−10]": 3.8, "at 12° from [110]": 6.7, "normal to the ab plane": 40}, "hole_density_of_states_mass_mₑ": 6.9, "effective_density_of_valence_states_at_300_K_per_cm3": 4.6e+20, "valence_top_at": "zone-boundary point k = (0, 0.5, 0.5)", "distance_to_the_next_valence_band_eV": 0.14}, "ground_state": {"method": "r²SCAN+rVV10", "program": "dft", "energy_above_hull_meV_per_atom": 249, "magnetic_order": "none"}, "notes_on_the_results": {"notes": ["Electrons, whose edge lies at the zone-boundary point k = (0.5, 0.5, 0.5): 10.8 mₑ at 8° from the normal to the ac plane, 43.8 at 9° from [101] and 57 at 25° from the normal to the bc plane, with a harmonic mean of 22.5. Their density-of-states mass, with all bands and valleys, is 13.4 mₑ. At the edge's own wavevector, the next band lies 0.21 eV higher. Among the states within 0.1 eV of the edge, that vertical distance falls to zero."], "on_the_method": {"known_error": "We have no test on crystals of molecules or on bands as narrow as its electrons' and holes', whose masses depend strongly on the functional, and whose real carriers often hop as small polarons."}}, "run_times": {"this_property": ["r²SCAN+rVV10 single point with band energies, 6 runs (56 atoms, 24 k-points): from 5 s (bands at 1 k-point) to 29 s (bands at 320 k-points) on 16 vCPUs, summing to 1.9 min.", "BoltzTraP2, band interpolation and Boltzmann transport (56 atoms, 4 bands, 350 irreducible k-points): 5 s on 4 vCPUs (AMD EPYC).", "Together these used 31 vCPU-minutes."]}}